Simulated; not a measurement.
{"series": "Al(CH3CH(CH2)CH3)2* + TiF4* → Al(CH3CH(CH2)CH3)2F* + TiF3* (CH3CH(CH2)CH3 is isobutyl, C4H9), on the clean faces of conductors", "what_changes": "the face", "about": "These values are gathered from the members' own records, and the series may have further members that aren't given here. A pair of members is compared in the methods that have both. The methods disagree on it if two put it in opposite orders, each by more than any stated margin, and it's otherwise too close to tell if one is within that margin. Signs are counted likewise. A percentage is null where the mean size is within the margin. Agreement between methods doesn't show that they're right.", "quantities": [{"quantity": "the reaction's energy, in eV", "methods_and_checks": ["Plane-wave PAW DFT. rev-vdW-DF2 made the structures and vibrations, from starts that learned potentials proposed, and r²SCAN+rVV10, optB88-vdW and RPBE are single points on those structures. optB88-vdW is close kin to rev-vdW-DF2, so their agreement shows little, and RPBE has no dispersion, so it binds large fragments too weakly. A star marks what is adsorbed. Each fragment is alone in its cell on a clean face, where a film that grows is crowded and rough. Energies are electronic, with no zero-point energy unless they say so. Against 9 binding energies of H, O and small molecules on Ru, Rh and Ir, derived from measurements, the mean absolute error was 0.33 eV (29% of the mean size) in rev-vdW-DF2, 0.49 (43%) in r²SCAN+rVV10, 0.33 (29%) in optB88-vdW and 0.29 (25%) in RPBE. In rev-vdW-DF2, all of them were too strong. RPBE's error is mostly that of NH₃ and two alkanes, which it binds too weakly or not at all. In rev-vdW-DF2, 7 differences between them of over 0.2 eV (0.61 on average) were 25% off, and 100% had the right sign. So rev-vdW-DF2 missed our pass mark (0.2 eV and 25%, with differences under 50% off and 85% right in sign). Trends between faces are barely tested. No measured case had a halogen, a precursor or a large ligand, or was on Mo or a compound. In all 26 whole reactions that were checked against tabulated enthalpies (of metal halides, carbonyls and RuO₄), all four methods put the way from the gaseous precursor to the film too far uphill, by a mean 1.6 to 1.9 eV a molecule (47% to 57% of the mean size). Their spread doesn't show this error, and how it's shared among the steps is unknown."], "members": [{"member": "Al₃Ti(110)", "note": "TiF3* has a moment in r²SCAN+rVV10 that differs from rev-vdW-DF2's by over 2 μB, so that energy may include the slab's own magnetism.", "rev-vdW-DF2": 0.49, "r²SCAN+rVV10": 0.36, "optB88-vdW": 0.5, "RPBE": 0.62}, {"member": "γ-TiAl(110)", "note": "TiF3* has a moment, but r²SCAN+rVV10 would make the whole slab a magnet. So that method ran without spin, and its energy includes rev-vdW-DF2's change with spin, of -0.01 eV. TiF3* has a moment in RPBE that differs from rev-vdW-DF2's by over 2 μB, so that energy may include the slab's own magnetism.", "rev-vdW-DF2": 0.45, "r²SCAN+rVV10": 0.51, "optB88-vdW": 0.42, "RPBE": 0.38}], "agreement": {"margin": 0.05, "all methods but RPBE": {"on_each_member's_sign": {"agree": 2, "disagree": 0}, "on_each_pair's_order": {"agree": 0, "disagree": 1}}, "all methods": {"on_each_member's_sign": {"agree": 2, "disagree": 0}, "on_each_pair's_order": {"agree": 0, "disagree": 1}}, "r²SCAN+rVV10 against rev-vdW-DF2": {"on_each_member's_sign": {"agree": 2, "disagree": 0}, "on_each_pair's_order": {"agree": 0, "disagree": 0, "too_close_to_tell": 1}, "mean_difference": -0.035, "mean_absolute_difference_as_percent_of_the_mean_size": 20.2, "mean_absolute_difference_in_changes_between_members_as_percent_of_their_mean_size": null}, "optB88-vdW against rev-vdW-DF2": {"on_each_member's_sign": {"agree": 2, "disagree": 0}, "on_each_pair's_order": {"agree": 0, "disagree": 0, "too_close_to_tell": 1}, "mean_difference": -0.01, "mean_absolute_difference_as_percent_of_the_mean_size": 4.3, "mean_absolute_difference_in_changes_between_members_as_percent_of_their_mean_size": null}, "RPBE against rev-vdW-DF2": {"on_each_member's_sign": {"agree": 2, "disagree": 0}, "on_each_pair's_order": {"agree": 0, "disagree": 0, "too_close_to_tell": 1}, "mean_difference": 0.03, "mean_absolute_difference_as_percent_of_the_mean_size": 21.3, "mean_absolute_difference_in_changes_between_members_as_percent_of_their_mean_size": null}}}, {"quantity": "the barrier, as the rise from the reactants to the highest of them, the top and the products, in eV", "methods_and_checks": ["Plane-wave PAW DFT. rev-vdW-DF2 made the structures and vibrations, from starts that learned potentials proposed, and r²SCAN+rVV10, optB88-vdW and RPBE are single points on those structures. optB88-vdW is close kin to rev-vdW-DF2, so their agreement shows little, and RPBE has no dispersion, so it binds large fragments too weakly. A star marks what is adsorbed. Each fragment is alone in its cell on a clean face, where a film that grows is crowded and rough. Energies are electronic, with no zero-point energy unless they say so. Against 15 barriers of small molecules on Ru, Rh, Ir and NiAl, derived from measurements (three are those of functionals that match molecular beams, one of them RPBE), the mean absolute error was 0.41 eV (46% of the mean size) in rev-vdW-DF2, 0.50 (55%) in r²SCAN+rVV10, 0.35 (39%) in optB88-vdW and 0.16 (18%) in RPBE. On average rev-vdW-DF2 put the 7 from the gas 0.56 eV (77%) too low, the 5 splittings on the surface 0.29 eV (31%) too low and the 3 recombinations 0.28 eV (22%) too high. In rev-vdW-DF2, 29 differences between them of over 0.2 eV (0.87 on average) were 58% off, and 86% had the right sign. So rev-vdW-DF2 missed our pass mark (0.2 eV and 25%, with differences under 50% off and 85% right in sign). RPBE met it. Trends between faces are barely tested. No measured case had a halogen, a precursor or a large ligand, or was on Mo or a silicide. In all 26 whole reactions that were checked against tabulated enthalpies (of metal halides, carbonyls and RuO₄), all four methods put the way from the gaseous precursor to the film too far uphill, by a mean 1.6 to 1.9 eV a molecule (47% to 57% of the mean size). Their spread doesn't show this error, and how it's shared among the steps is unknown."], "members": [{"member": "Al₃Ti(110)", "note": "TiF3* has a moment in r²SCAN+rVV10 that differs from rev-vdW-DF2's by over 2 μB, so that energy may include the slab's own magnetism. ", "r²SCAN+rVV10": 1.21, "optB88-vdW": 1.12, "RPBE": 1.26}, {"member": "γ-TiAl(110)", "note": "In DFT a rough band between a minimum of the reactants and one of the products showed no saddle above both, so the top is the highest minimum on it. TiF3* has a moment, but r²SCAN+rVV10 would make the whole slab a magnet. So that method ran without spin, and its energy includes rev-vdW-DF2's change with spin, of -0.01 eV. TiF3* has a moment in RPBE that differs from rev-vdW-DF2's by over 2 μB, so that energy may include the slab's own magnetism.", "rev-vdW-DF2": 0.5, "r²SCAN+rVV10": 0.55, "optB88-vdW": 0.46, "RPBE": 0.55}]}]}